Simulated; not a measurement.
{"material": "amorphous SiO₂/largely crystalline HfO₂ with an oxide layer of 50% Dy and 50% Ge", "family": "dipole layers between amorphous silica and largely crystalline hafnia", "design": {"dopant": "Ge", "codopant": "Dy", "share": 50}, "added_cations_1e14_per_cm2": {"Dy": 3.63, "Ge": 3.63}, "method": "Learned potentials made this structure. NEP89 quenched the two films, and PET-MAD relaxed them, and then, with every mass set to 25 u, melted the middle of the stack at 5000 K, held it at 3200 K for 4.5 ps, cooled it to 1400 K in 9 ps and then to 100 K, and relaxed it. r²SCAN in our DFT code at 500 eV (PAW, Γ point, dipole correction) then relaxed it for up to 12 steps, towards 0.12 eV/Å. Atoms tagged 0 stayed where the potentials put them, and those tagged 2 moved as one body. The undoped stacks' and crystalline oxides' values were calculated beforehand in our DFT code, with the same PAW files. A threshold shift is the vacuum step of a blank, which is the same stack with a layer of HfO₂, less this stack's. The learned potential is poor for open 4f shells, so it melted Y in place of Dy, and only the DFT relaxation tells the two apart. There Dy is trivalent, with its 4f electrons held in the core, so their levels are left out of the gap.", "check_against_measurements": "This method missed its check: for six elements, differences between mean shifts were 0.32 V off, where 0.25 was allowed and predicting no change gives 0.44. That supports a large change's direction, and not its size. The other quantities are unchecked. Measured with Dy alone, in other stacks: about −0.25 V from a 1 nm cap, of which an unknown share reached the interface (Van Elshocht et al., Journal of Vacuum Science and Technology B 27, 209, 2009). No measured shift was compared for Ge.", "limits": "There is no silicon channel, gate metal or fixed charge, and the layer was put at the interface by hand. The potentials have no explicit long-range electrostatics. PET-MAD's energies favour large dipoles more than r²SCAN's do, so it probably exaggerates differences between layers. The slab's free faces can set its gap. The melt's height is fixed by an assumed volume for each oxide, which the added thickness mostly repeats.", "note": "This is one small glass. Its step scatters from glass to glass by 0.6 to 1.2 V, depending on the layer, so only the mean of many is a prediction. A state's shares are as our DFT code divides it among the atoms, and another division would give other shares.", "caution": "Some of these results are doubtful; see the notes after them.", "zero_of_the_shifts": "The blank only adds HfO₂ to HfO₂, which should shift nothing, yet its vacuum step lies 0.26 ± 0.05 V from that of the stack with no layer, for an unknown cause. So the zero of these shifts is unsure by about that much, and those from the blank were mostly more negative than the measured ones. This layer's mean shift is negative from the blank and positive from the stack with no layer, so the calculation doesn't show which way it moves a threshold.", "threshold_shift_of_all_cells_V": {"mean": -0.188, "standard_error": 0.068, "cells": 127, "mean_from_the_stack_with_no_layer": 0.074}, "r2SCAN": {"vacuum_step_hafnia_less_silica_eV": -1.129, "slab_gap_eV": 4.223, "highest_filled_state_shares": {"O": 0.96, "Si": 0.0, "Hf": 0.04, "Dy": 0.0, "Ge": 0.0}, "lowest_empty_state_shares": {"O": 0.62, "Si": 0.16, "Hf": 0.05, "Dy": 0.04, "Ge": 0.12}, "threshold_shift_V": -0.464, "largest_force_left_eV_per_angstrom": 0.107, "dopants": {"Dy": {"effective_coordination_number": 5.62, "oxygen_bond_angstrom": 2.285, "share_of_its_oxygens_on_Si": 0.4, "share_of_its_oxygens_on_Hf": 0.65}, "Ge": {"effective_coordination_number": 3.91, "oxygen_bond_angstrom": 1.748, "share_of_its_oxygens_on_Si": 0.5, "share_of_its_oxygens_on_Hf": 0.43}}, "Si_O_Si_bridges": 40, "oxygens_on_one_Si": 15, "O_O_bonds": 0}, "structure_from_the_learned_potentials": {"cell_angstrom": [10.5, 10.5, 29.0], "elements": "O O O Si O Si O Si O O O Si Si O Si O Si O O Si O O O Si Si O O O Si Si O Si O Si O Si O Si O Si O O Si O Si O O O O Si O O O O O O O O O O Si O Si O Si O O O O O Si O O O O O Hf O Hf Hf Hf Hf O O O O Hf O O Hf O O Hf O O Hf O O Hf O O O Hf O O O O Hf O Hf Hf O O O Hf O Hf O Hf O Hf O O Hf O O O O O O O O O O Hf Hf O Hf O Hf O O Hf O O O O Dy Ge Ge O O O O Dy O O Dy O O O Ge Ge O O Dy", "tags": "0001011001011100000101101101110001101010100110110100101011000011010100011111211122112121222222122211211121212212221112121112222121121121221221121111111111111111111111", "positions_angstrom": [[5.747, 2.725, 7.542], [1.735, 3.892, 5.574], [0.318, 4.396, 7.72], [6.2, 3.17, 9.039], [6.294, 5.914, 7.402], [3.782, 4.799, 10.284], [2.708, 10.258, 12.241], [0.259, 4.372, 6.093], [9.318, 0.576, 5.312], [6.035, 9.056, 16.236], [5.131, 6.697, 5.307], [9.519, 9.737, 10.561], [0.846, 4.95, 9.169], [0.321, 8.905, 14.219], [8.843, 1.992, 5.972], [10.344, 5.91, 5.69], [7.461, 5.685, 8.504], [9.013, 8.357, 5.952], [1.593, 8.544, 7.676], [6.831, 8.041, 10.469], [6.5, 4.325, 5.352], [5.6, 8.818, 9.711], [6.886, 1.44, 12.808], [5.953, 2.95, 5.953], [1.427, 8.103, 9.226], [6.505, 7.721, 11.985], [3.918, 0.04, 8.539], [10.425, 4.317, 10.331], [10.325, 3.205, 11.531], [4.204, 8.926, 8.925], [9.634, 3.344, 5.482], [9.035, 6.769, 6.154], [1.346, 0.962, 8.344], [3.081, 6.272, 14.635], [1.999, 9.079, 16.234], [6.416, 5.857, 5.773], [0.349, 8.905, 10.114], [2.049, 9.017, 6.194], [6.539, 2.216, 10.295], [10.226, 0.905, 8.375], [7.106, 6.553, 9.798], [4.352, 7.884, 7.645], [3.193, 3.701, 6.302], [0.945, 6.553, 9.218], [7.492, 8.613, 15.392], [0.735, 9.336, 5.336], [2.939, 8.341, 9.796], [4.159, 5.713, 11.455], [9.304, 1.963, 7.541], [7.196, 2.672, 11.765], [8.743, 6.346, 7.727], [9.842, 10.011, 7.648], [2.344, 5.37, 13.514], [4.4, 3.028, 5.389], [8.174, 8.927, 10.224], [3.531, 5.275, 6.783], [4.908, 4.052, 9.497], [0.87, 1.983, 11.17], [7.236, 1.981, 5.637], [2.794, 10.474, 6.301], [9.833, 9.723, 6.048], [7.792, 6.409, 5.199], [7.384, 0.768, 14.176], [9.531, 10.109, 12.122], [3.943, 6.858, 6.409], [9.569, 0.685, 9.819], [7.516, 4.09, 8.822], [3.149, 7.757, 13.991], [2.828, 7.73, 5.596], [3.059, 2.506, 7.424], [2.815, 0.906, 7.654], [6.631, 4.066, 12.299], [5.633, 0.299, 19.96], [0.239, 3.756, 13.001], [1.86, 3.415, 15.51], [2.186, 7.998, 20.035], [0.45, 5.603, 23.371], [7.444, 2.792, 18.214], [9.16, 4.019, 18.451], [0.511, 1.465, 19.6], [2.202, 8.268, 22.266], [7.449, 5.604, 23.371], [3.972, 0.149, 14.788], [0.376, 10.448, 18.135], [7.451, 6.856, 21.787], [7.456, 10.444, 18.197], [9.2, 8.267, 22.269], [5.723, 2.777, 20.178], [7.448, 4.132, 21.983], [5.697, 3.016, 22.273], [0.449, 9.382, 21.983], [9.198, 4.456, 23.798], [7.451, 0.351, 23.377], [7.448, 1.605, 21.795], [9.222, 0.29, 19.937], [0.45, 0.35, 23.377], [5.704, 9.704, 23.798], [2.2, 4.454, 23.801], [2.448, 9.55, 14.215], [2.196, 2.659, 20.18], [7.452, 9.385, 21.98], [5.681, 8.001, 20.191], [7.406, 6.578, 19.708], [7.262, 5.288, 17.904], [5.695, 1.648, 23.75], [7.193, 7.859, 18.184], [2.198, 6.896, 23.739], [0.434, 6.545, 19.589], [5.7, 6.899, 23.741], [3.948, 5.604, 23.369], [5.717, 3.998, 18.569], [3.946, 4.13, 21.981], [9.198, 9.702, 23.801], [9.201, 1.646, 23.75], [2.132, 9.221, 18.238], [9.151, 8.011, 20.037], [5.765, 9.322, 18.62], [2.197, 1.644, 23.752], [9.175, 9.362, 18.458], [5.697, 4.458, 23.795], [3.923, 1.58, 19.647], [5.675, 5.46, 20.005], [8.97, 1.038, 14.489], [2.198, 3.013, 22.276], [0.449, 6.855, 21.786], [3.95, 6.856, 21.786], [2.202, 9.702, 23.796], [4.373, 5.441, 17.845], [9.202, 6.897, 23.743], [9.201, 2.786, 20.131], [4.041, 2.897, 18.132], [0.449, 1.604, 21.794], [0.008, 5.461, 17.719], [2.184, 6.213, 15.993], [9.198, 3.016, 22.275], [3.896, 6.614, 19.626], [3.947, 1.605, 21.794], [5.702, 8.268, 22.267], [9.149, 5.442, 19.894], [3.952, 0.351, 23.376], [3.954, 9.384, 21.983], [0.433, 7.979, 18.128], [7.48, 1.379, 19.7], [0.45, 4.13, 21.984], [7.386, 9.626, 14.127], [0.316, 2.854, 18.145], [2.387, 4.499, 9.603], [5.716, 6.683, 16.642], [5.155, 0.189, 15.996], [1.8, 3.746, 13.845], [2.172, 5.523, 19.434], [6.457, 1.228, 15.451], [2.892, 2.736, 12.837], [8.806, 2.721, 11.594], [0.375, 7.509, 16.012], [7.186, 7.08, 14.992], [8.858, 8.762, 16.289], [5.873, 5.962, 12.916], [1.078, 0.871, 13.854], [4.072, 8.081, 18.146], [4.647, 5.85, 14.858], [2.002, 1.311, 12.326], [10.079, 10.42, 13.723], [4.485, 0.215, 17.611], [2.42, 0.256, 19.481], [2.123, 4.253, 17.466]]}, "structure_after_r2SCAN": {"cell_angstrom": [10.5, 10.5, 29.0], "elements": "O O O Si O Si O Si O O O Si Si O Si O Si O O Si O O O Si Si O O O Si Si O Si O Si O Si O Si O Si O O Si O Si O O O O Si O O O O O O O O O O Si O Si O Si O O O O O Si O O O O O Hf O Hf Hf Hf Hf O O O O Hf O O Hf O O Hf O O Hf O O Hf O O O Hf O O O O Hf O Hf Hf O O O Hf O Hf O Hf O Hf O O Hf O O O O O O O O O O Hf Hf O Hf O Hf O O Hf O O O O Dy Ge Ge O O O O Dy O O Dy O O O Ge Ge O O Dy", "tags": "0001011001011100000101101101110001101010100110110100101011000011010100011111211122112121222222122211211121212212221112121112222121121121221221121111111111111111111111", "positions_angstrom": [[5.747, 2.725, 7.542], [1.735, 3.892, 5.574], [0.318, 4.396, 7.72], [6.167, 3.214, 9.025], [6.294, 5.914, 7.402], [3.765, 4.875, 10.242], [2.51, 10.24, 12.13], [0.259, 4.372, 6.093], [9.318, 0.576, 5.312], [5.808, 9.141, 16.11], [5.131, 6.697, 5.307], [9.48, 9.739, 10.531], [0.815, 4.989, 9.163], [0.115, 8.924, 14.146], [8.843, 1.992, 5.972], [10.344, 5.91, 5.69], [7.461, 5.685, 8.504], [9.013, 8.357, 5.952], [1.593, 8.544, 7.676], [6.826, 8.042, 10.442], [6.5, 4.325, 5.352], [5.595, 8.824, 9.698], [6.778, 1.539, 12.762], [5.953, 2.95, 5.953], [1.413, 8.127, 9.232], [6.519, 7.769, 11.968], [3.918, 0.04, 8.539], [10.37, 4.394, 10.32], [10.237, 3.256, 11.487], [4.198, 8.929, 8.921], [9.634, 3.344, 5.482], [9.035, 6.769, 6.154], [1.346, 0.962, 8.344], [2.897, 6.281, 14.512], [1.791, 9.1, 16.117], [6.416, 5.857, 5.773], [0.351, 8.942, 10.132], [2.049, 9.017, 6.194], [6.437, 2.254, 10.283], [10.226, 0.905, 8.375], [7.081, 6.543, 9.795], [4.352, 7.884, 7.645], [3.193, 3.701, 6.302], [0.898, 6.59, 9.204], [7.267, 8.686, 15.283], [0.735, 9.336, 5.336], [2.933, 8.335, 9.786], [4.142, 5.827, 11.384], [9.304, 1.963, 7.541], [7.114, 2.749, 11.723], [8.743, 6.346, 7.727], [9.842, 10.011, 7.648], [2.274, 5.313, 13.384], [4.4, 3.028, 5.389], [8.177, 8.891, 10.136], [3.531, 5.275, 6.783], [4.888, 4.137, 9.441], [0.79, 2.056, 11.097], [7.236, 1.981, 5.637], [2.794, 10.474, 6.301], [9.833, 9.723, 6.048], [7.792, 6.409, 5.199], [7.222, 0.836, 14.121], [9.372, 10.135, 12.082], [3.943, 6.858, 6.409], [9.538, 0.686, 9.798], [7.516, 4.09, 8.822], [2.921, 7.757, 13.85], [2.828, 7.73, 5.596], [3.059, 2.506, 7.424], [2.815, 0.906, 7.654], [6.574, 4.156, 12.243], [5.362, 0.418, 19.831], [0.125, 3.764, 12.977], [1.723, 3.404, 15.455], [1.915, 8.131, 19.896], [0.169, 5.72, 23.23], [7.175, 2.923, 18.071], [8.89, 4.14, 18.299], [0.247, 1.588, 19.452], [1.92, 8.384, 22.125], [7.168, 5.721, 23.23], [3.785, 0.158, 14.627], [0.12, 10.574, 17.985], [7.17, 6.973, 21.646], [7.194, 10.567, 18.07], [8.918, 8.384, 22.128], [5.45, 2.897, 20.034], [7.167, 4.249, 21.842], [5.416, 3.133, 22.132], [0.168, 9.499, 21.842], [8.917, 4.573, 23.657], [7.17, 0.468, 23.236], [7.166, 1.722, 21.654], [8.961, 0.413, 19.794], [0.169, 0.467, 23.236], [5.423, 9.821, 23.658], [1.919, 4.57, 23.66], [2.245, 9.544, 14.117], [1.923, 2.788, 20.026], [7.171, 9.502, 21.839], [5.406, 8.115, 20.054], [7.136, 6.696, 19.58], [6.967, 5.429, 17.764], [5.414, 1.765, 23.608], [6.941, 7.99, 18.071], [1.917, 7.013, 23.598], [0.15, 6.666, 19.463], [5.418, 7.016, 23.6], [3.667, 5.72, 23.228], [5.44, 4.12, 18.44], [3.665, 4.247, 21.84], [8.916, 9.819, 23.66], [8.92, 1.763, 23.608], [1.867, 9.335, 18.114], [8.884, 8.126, 19.902], [5.5, 9.447, 18.5], [1.916, 1.76, 23.611], [8.915, 9.483, 18.325], [5.416, 4.575, 23.654], [3.653, 1.703, 19.516], [5.405, 5.575, 19.879], [8.806, 1.068, 14.467], [1.916, 3.13, 22.135], [0.168, 6.972, 21.645], [3.669, 6.973, 21.645], [1.921, 9.818, 23.655], [4.077, 5.563, 17.742], [8.921, 7.014, 23.602], [8.924, 2.907, 19.977], [3.778, 3.015, 17.998], [0.168, 1.72, 21.653], [-0.26, 5.602, 17.561], [1.95, 6.222, 15.837], [8.916, 3.132, 22.134], [3.624, 6.735, 19.498], [3.666, 1.721, 21.653], [5.421, 8.384, 22.126], [8.877, 5.551, 19.745], [3.671, 0.468, 23.236], [3.673, 9.5, 21.842], [0.168, 8.104, 18.004], [7.213, 1.504, 19.558], [0.168, 4.247, 21.843], [7.178, 9.704, 14.025], [0.048, 2.989, 18.007], [2.361, 4.553, 9.592], [5.459, 6.8, 16.564], [4.935, 0.264, 15.859], [1.702, 3.718, 13.793], [1.886, 5.659, 19.318], [6.254, 1.304, 15.356], [2.796, 2.69, 12.816], [8.718, 2.774, 11.519], [0.14, 7.516, 15.931], [6.956, 7.154, 14.893], [8.623, 8.844, 16.176], [5.803, 6.039, 12.902], [0.915, 0.901, 13.776], [3.821, 8.197, 18.015], [4.467, 5.918, 14.782], [1.874, 1.314, 12.254], [9.911, 10.462, 13.68], [4.24, 0.33, 17.456], [2.162, 0.385, 19.328], [1.896, 4.348, 17.377]]}, "notes_on_the_results": {"known_limit": "Where our DFT code holds a lanthanide's 4f shell in the core, it uses pslibrary's PAW files with an added f projector. That projector was set by agreement with VASP, so a repeat in VASP isn't wholly independent. "}, "run_times": ["melt and quench of 2 cells with the learned potential PET-MAD, 64 runs (166 atoms): 1,964 to 5,375 s each on 4 vCPUs (AMD EPYC, Intel Xeon).", "r²SCAN relaxation in our DFT code, 128 runs (166 atoms): 105 to 1,311 s each on 16 vCPUs (AMD EPYC, Intel Xeon).", "HSE06 single point in our DFT code, 4 runs (166 atoms): 472 to 553 s each on 16 vCPUs (AMD EPYC)."]}